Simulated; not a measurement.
{"formula": "MgHgTe2", "space_group": "R3m", "property": "infrared spectrum", "method": {"name": "r²SCAN+rVV10, from the harmonic vibrations at Γ and the Born charges, with the response to a field in r²SCAN", "program": "dft", "known_error": "In our tests of r²SCAN on 200 measured infrared and Raman lines of 41 crystals, half of the frequencies were within 1.6% and nine in ten within 7%, soft ones worst, but no intensity was compared with a measurement."}, "notes": ["By symmetry, the optical modes are 3A1 + 3E, seen in both Raman and infrared spectra.", "Only a few kinds of bond are examined in naming a mode's motion, so it may also stretch others.", "The lines are at their harmonic, transverse frequencies. Stability away from Γ wasn't calculated. Intensities are areas, averaged over directions and for a mole of the formula as it's written. A relative one has the largest as 100. Brackets give the direction of the field that is absorbed. Only the main shares of the kinetic energy are given.", "The remaining notes are on the crystal's structure and ground state.", "The ground state's two gaps alone don't show whether spin–orbit coupling has inverted the bands.", "Without spin–orbit coupling, a narrow gap in r²SCAN+rVV10 of a compound of Sb, Te, Hg or Tl can be too wide as well as too narrow.", "With spin–orbit coupling a gap in r²SCAN+rVV10 is usually too narrow, unless the bands are inverted, so it needn't be nearer the real one than the gap without."], "caution": "Some of these results are doubtful; see the notes after them.", "structure": {"cell": {"a": 4.598, "c": 22.305}, "sites": [["Mg", "3a", 0, 0, 0], ["Hg", "3a", 0, 0, 0.4982], ["Te", "3a", 0, 0, 0.371], ["Te", "3a", 0, 0, 0.8747]], "relaxed_in": "r²SCAN+rVV10", "starting_structure": "a calculated one from the Alexandria database"}, "values": {"infrared_active_lines": 6, "strongest_line_cm-1": 248, "its_intensity_km_per_mol": 326, "total_intensity_km_per_mol": 830, "highest_polar_longitudinal_frequency_cm-1": 271, "lines": [{"frequency_cm-1": 26, "symmetry": "E (⊥ c)", "relative_intensity": 2, "raman_active": true, "kinetic_energy": "Te 62%, Hg 27%"}, {"frequency_cm-1": 96, "symmetry": "A1 (∥ c)", "relative_intensity": 12, "raman_active": true, "kinetic_energy": "Hg 50%, Te 47%", "motion": "stretches Hg–Te"}, {"frequency_cm-1": 114, "symmetry": "E (⊥ c)", "relative_intensity": 58, "raman_active": true, "kinetic_energy": "Te 68%, Hg 32%", "motion": "stretches Hg–Te"}, {"frequency_cm-1": 127, "symmetry": "A1 (∥ c)", "relative_intensity": 9, "raman_active": true, "kinetic_energy": "Te 91%", "motion": "stretches Hg–Te"}, {"frequency_cm-1": 247, "symmetry": "A1 (∥ c)", "relative_intensity": 73, "raman_active": true, "kinetic_energy": "Mg 91%", "motion": "stretches Mg–Te"}, {"frequency_cm-1": 248, "symmetry": "E (⊥ c)", "relative_intensity": 100, "raman_active": true, "kinetic_energy": "Mg 84%, Te 16%", "motion": "stretches Mg–Te"}]}, "ground_state": {"method": "r²SCAN+rVV10", "program": "dft", "energy_above_hull_meV_per_atom": 11, "magnetic_order": "none"}, "notes_on_the_results": {"notes": ["The Born charges, as means over directions and each element's atoms, are 1.95 for Mg, 2.74 for Hg and −2.35 for Te.", "Spin–orbit coupling may invert the bands, and these values, which leave it out, could then be far off."]}, "run_times": {"this_property": ["r²SCAN+rVV10 finite-difference Γ-point phonons with their ground state (4 atoms, 256 k-points): 15 s on 16 vCPUs (AMD EPYC).", "r²SCAN DFPT permittivity and Born charges with their ground state (4 atoms, 256 k-points, further k-points of its own for the field's response): 35 s on 16 vCPUs (AMD EPYC).", "Together these used 13 vCPU-minutes."]}}